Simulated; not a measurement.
{"formula": "LiSr2CuN2", "space_group": "P4_2/mnm", "property": "orbital make-up of the electronic states", "method": {"name": "r²SCAN, with Löwdin's projections of the states", "program": "our DFT code", "known_error": "In our tests on 61 crystals, our DFT code and VASP agreed within 0.05 eV on a centre and 1 point on a share nine times in ten, but another choice of orbitals often changes a share by 10 to 60% of itself, and typically moves a centre by 0.1 eV, or by 0.3 for an early metal's d and 0.7 for a metal's p."}, "notes": ["Our DFT code projects the states on free atoms' orbitals, made orthogonal by Löwdin's method, and our own script averages over energy, so counts and shares are approximate.", "A shell's centre is the mean energy of the middle 80% of its filled states, over all its element's atoms, and its marks are the means around their 10% and 90% points. Its count includes its share of the bonds, so a formally empty shell has one too.", "What a shell has below the lowest energy that is counted, as in the 2s bands of N, O and F, is left out, so its count can be short.", "Energies are from the valence-band top, and states are counted down to −12 eV. A shell may have gaps between its marks, so its centre is a mean and needn't be a level. Weight in a distant band can pull a mark far out, and the centre too.", "The shares of the highest filled and the lowest empty state are means over any states that are degenerate with them. Those within 0.3 eV can differ, since a flatter band nearby can outweigh that state.", "The rest of the states lies in shells that aren't named, such as most elements' outer s, or in no orbital, as between the atoms. Most metals' empty p shells aren't projected on, so their neighbours' counts and shares take in part of that weight.", "The empty d shell of Sr is projected on for the shares, and not for the counts.", "The d shell of Sr is wide enough to take in part of the neighbours' states, so its weight in the filled states can be too high."], "values": {"filled_shells": {"Cu 3d": {"electrons_per_atom": 9.5, "centre_eV": -2.81, "lower_mark_eV": -3.7, "upper_mark_eV": -1.3}, "N 2p": {"electrons_per_atom": 4.8, "centre_eV": -1.99, "lower_mark_eV": -4.0, "upper_mark_eV": -0.5}}, "shares_within_0.3_eV_of_the_valence_band_top_percent": {"N 2p": 67, "Cu 3d": 22, "Sr 4d": 6, "the rest": 5}, "shares_within_0.3_eV_of_the_conduction_band_bottom_percent": {"Sr 4d": 76, "N 2p": 6, "Cu 3d": 3, "the rest": 16}, "shares_of_the_highest_filled_state_percent": {"N 2p": 74, "Cu 3d": 19, "Sr 4d": 2, "the rest": 5}, "shares_of_the_lowest_empty_state_percent": {"Sr 4d": 94, "N 2p": 1, "the rest": 5}}, "structure": {"cell": {"a": 5.406, "c": 7.245}, "sites": [["Li", "2a", 0, 0, 0], ["Sr", "4d", 0, 0.5, 0.25], ["Cu", "2b", 0, 0, 0.5], ["N", "4f", 0.2551, 0.2551, 0]], "relaxed_in": "r²SCAN", "starting_structure": "a calculated one, made by putting other elements into a structure from the Materials Project or the Crystallography Open Database and relaxing it with the learned potential PET-OMat"}, "ground_state": {"method": "r²SCAN", "program": "our DFT code", "energy_above_hull_meV_per_atom": 0, "magnetic_order": "none"}, "notes_on_the_results": {"notes": ["The remaining notes are on the crystal's structure and ground state.", "At its size, the gap in r²SCAN is typically 20 to 40% too narrow, by our tests, and can be under half the real one."]}, "run_times": {"this_property": ["Our DFT code, r²SCAN single point with density of states, 2 runs (12 atoms, 144 k-points, 800-point k-mesh for the density of states): 8 to 31 s each on 16 vCPUs.", "Of these, the runs added for the analysis of the shells (methods run: r²SCAN) used 2.1 vCPU-minutes.", "Of these, the runs added for the analysis of the band edges (methods run: r²SCAN) used 8.3 vCPU-minutes.", "A calculation may also rest on runs that weren't added for it."]}}